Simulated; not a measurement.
{"formula": "ZrH", "space_group": "P4_2/mmc", "property": "electric field gradients and quadrupole couplings", "method": {"name": "r²SCAN", "program": "dft", "known_error": "In our tests on 74 crystals, 83 quadrupole couplings of various elements lay typically 10% from the measured ones, and within 25% four times in five, though small ones can be far off."}, "notes": ["The gradients are for atoms at rest. Vzz is the tensor's principal value of largest size. A coupling is the size of eQVzz/h, for the isotope's tabulated quadrupole moment Q (Stone, IAEA, INDC(NDS)-0833, 2021).", "Our tests had no ²H."], "caution": "Some of these results are doubtful; see the notes after them.", "values": {"sites": {"Zr": {"Vzz_1e21_V_per_m2": 6.99, "asymmetry": 0.02, "isotope": "91Zr", "quadrupole_coupling_size_MHz": 29.7, "highest_NQR_line_MHz": 8.92}, "H": {"Vzz_1e21_V_per_m2": 0.09, "asymmetry": 0.0, "Vzz_axis": "along c", "isotope": "2H", "quadrupole_coupling_size_MHz": 0.0063, "highest_NQR_line_MHz": 0.0047}}}, "structure": {"cell": {"a": 3.247, "c": 4.973}, "sites": [["Zr", "2c", 0, 0.5, 0], ["H", "2e", 0, 0, 0.25]], "relaxed_in": "r²SCAN", "starting_structure": "a measured one, of the deuterated compound, from the Crystallography Open Database"}, "ground_state": {"method": "r²SCAN", "program": "dft", "energy_above_hull_meV_per_atom": 0, "magnetic_order": "none"}, "notes_on_the_results": {"notes": ["At Zr, a coarser mesh of k-points may change the gradient by up to a quarter, or by 0.04 × 10²¹ V/m² where it is small."]}, "run_times": {"this_property": ["r²SCAN single point with electric field gradients (4 atoms, 18,432 k-points): 7 s on 16 vCPUs (AMD EPYC).", "r²SCAN single point with electric field gradients (4 atoms, 7,128 k-points): 10 s on 4 vCPUs (AMD EPYC).", "Together these used 2.5 vCPU-minutes."]}}